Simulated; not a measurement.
{"film": "amorphous In₂O₃", "defect": "one added F", "series": "Added F atoms in amorphous In₂O₃, from site to site", "method": "Plane-wave PAW DFT in our DFT code, at the one k-point (¼, ¼, ¼) and at the film's own fixed lattice. r²SCAN found the structures, with the middle of a smooth cutoff at 330 eV in the searches and then at 540 eV. HSE06, DD-PBE0 and HISS are single points at those structures, at 510 eV. DD-PBE0 has 1/ε∞ = 0.243 of exact exchange, by the film's calculated ε∞, and HISS is a double range-separated hybrid. An even number of electrons was relaxed without spin, and then tested for a lower magnetic state in r²SCAN, but not in the hybrids. \"HSE06, relaxed\" is no single point, but has each structure converged again in HSE06. At each charge DFT relaxed starting structures about the site. Where a first round of those gave a form of the wanted sort, with an even number of electrons, a learned potential proposed more. The lowest form of that sort was taken, which needn't be the lowest in the cell. Where hops were searched, it then settled, step by step, into any lower minimum that it reaches with its charge kept, either over less than 0.2 eV or, if that minimum is no hop away, by a way no higher than its lowest hop. The film wasn't annealed about it. Only the ion F⁻ was searched, between the film's atoms or in the place of an O that it pushes out. The first starts lay within about 3.5 Å of the chosen O, and were followed wherever they relaxed to. A formation energy has the Fermi level at the same method's conduction edge, counts F from ½F₂ at rest, and has Kumagai and Oba's correction for a charge's images. The edges are from a 2×2×2 mesh through Γ. Electrons that spread over more than a quarter of the atoms are the band's, and give no value. Atoms' charges and spins, lengths and harmonic wavenumbers are r²SCAN's, the last with all but the defect's own atoms held. A free energy adds the ideal gases, those atoms' modes and an O₂'s spin states, less the chosen O's three modes for each O of the film that those atoms include or replace, and no other change in the film's vibrations or edges. To see whether the glass itself had relaxed, each of r²SCAN's forms was undone and relaxed, which can miss a gain. A form one hop away wasn't, and may include one. It's the end of a hop that was recorded, and others may end lower. In, Ga and Zn count as bonded to O, F or N within 2.65, 2.35 and 2.5 Å, and to Cl within 0.35 more. Two anions are bonded within 2.1 Å, or 2.3 with Cl. A metal's count of O leaves out an added O₂. Its bond to O is broken or made if it passes that length by 0.15 Å on both sides. Coordinates are in Å from the middle of the defect's anions, or from the O that has most of a lone hole, as are a form's distances to the chosen site and to other forms. The film's change leaves out any atom that is added or taken out, with its bonds.", "film's_making": "The film is modelled by 7 cubic, periodic and stoichiometric cells of 180 atoms, with no surface and no hydrogen of their own. A learned potential cooled each from a melt, at 30 K/ps from 1,900 to 700 K, at no pressure. Most compositions were cooled more slowly, but those like this one then tend to crystallise. 5 more of this film's cells were dropped for beginning to crystallise. r²SCAN relaxed the cells to zero pressure, though a cube keeps a shear stress of about 1 GPa, and aged them: it put a vacancy (neutral, and +2) or a proton at each O, or a hydride beside each metal atom, relaxed, undid that and relaxed again, and kept any form that was over 0.04 eV lower with no O–O or metal–metal bond. A wider search can still find lower ones. A sputtered or ALD film isn't made so, and its structure may differ.", "known_errors": "At 30 sites of ten such defects in three compositions, r²SCAN's search was repeated with up to twice the starts and other random shakes. Of their 55 forms, 51 kept their energy within 0.05 eV. The other four differed by 0.3 to 0.5 eV (20 to 35% of r²SCAN's mean gap), two each way, so a search can miss a lower form. In cells four times as large, relaxed again in r²SCAN at the lower cutoff and with no new search, 55 formation energies moved by 0.13 eV, and 39 levels by 0.12 (root mean squares; both about 9% of that gap). Those of charged added O, of two holes and of two trapped electrons moved by up to 0.5. At the same structures, 16 r²SCAN levels differed in VASP by 0.04 eV, and 47 formation energies by 0.08 (root mean squares; 3 and 6% of that gap).", "lab_check": "No energy or level of this defect in an amorphous film was compared with a measurement, so those and their trends with composition are unchecked. In crystals, the enthalpies of making ZnF₂ and GaF₃ from their metals' oxides and F₂, with O₂ given off, were compared with measured ones, at 298 K and with r²SCAN's harmonic modes. HSE06's were 2.5% off (0.05 eV for each F; a root mean square), within our bar of 0.2 eV, r²SCAN's and DD-PBE0's 3%, and HISS's 6%. HSE06's gap of amorphous InGaZnO₄ is 21% under measured ones, and DD-PBE0's and HISS's are 8 to 9% over.", "cell": {"atoms": "In72 O108", "side_Å": 13.59, "film's_density_g/cm³": 6.77}, "site": "cell 7, site 91, an O that was chosen at random, apart from its cell's others", "cell's_gap_eV": {"r²SCAN": 1.05, "HSE06": 2.04, "DD-PBE0": 2.67, "HISS": 3.0, "HSE06, relaxed": 2.14}, "calculated_static_permittivity_in_the_correction": 15.9, "charges": [{"charge": "−1", "starting_structures": "45", "it_is": "a fluoride ion", "its_anions": [{"atom": "F", "its_metals_(and_how_many_O_each_has)": "In at 2.15 Å (4 O), In at 2.19 Å (5 O)", "Bader_charge_e": -0.8}], "from_the_chosen_site_Å": 4.98, "film's_change": {"furthest_move": "O by 0.82 Å", "move_over_0.5_Å": "1 O", "bonds_broken": "1 In–O", "bonds_made": "2 In–O"}, "atoms_within_3.5_Å_xyz": "F 0.00 0.00 0.00; In -1.88 0.26 -1.00; In 0.81 -1.82 -0.91; O -1.37 -1.76 -1.39; O 1.48 2.15 0.62; O -2.21 1.65 0.57; O 2.68 -0.76 -0.42; In -0.40 2.53 1.46; O 0.16 -2.84 0.83; In 2.76 0.67 1.21; O 1.02 1.57 -2.60; In -2.03 -2.58 0.57; O -2.35 -1.25 2.18; O -0.15 1.34 3.18", "its_own_atoms'_wavenumbers_cm⁻¹": [364, 328, 134], "formation_energy_eV": {"r²SCAN": -2.74, "HSE06": -2.53, "DD-PBE0": -2.82, "HISS": -3.06, "HSE06, relaxed": -2.55}, "of_which_the_images'_correction_in_r²SCAN_eV": 0.07, "to_add_for_a_free_energy_eV": {"against": "1 bar of F₂", "100 °C": 0.32, "250 °C": 0.44}}], "note_on_the_runs": "A run of rough relaxations has up to four, with the time of all and the steps of the longest.", "run_times": ["rough r²SCAN relaxations of a search, in our DFT code, 13 runs (180 to 181 atoms): 90 to 687 s each on 4 vCPUs (AMD EPYC).", "relaxations with a learned potential, and not DFT (181 atoms): 7 s on one shared H100.", "r²SCAN relaxation and single point, in our DFT code (181 atoms): 263 s on 8 vCPUs (AMD EPYC).", "single points in HSE06, DD-PBE0, HISS, with the search for lower states, in our DFT code (181 atoms): 42 s on one H100.", "HSE06 relaxation and single point, in our DFT code, 2 runs (180 to 181 atoms): 21 to 28 s each on one H100.", "r²SCAN force constants by finite differences, in our DFT code, 2 runs (180 to 181 atoms): 312 to 331 s each on 8 vCPUs (AMD EPYC).", "the molecule F₂ in each method, with its modes, in our DFT code (2 atoms): 136 s on 8 vCPUs (AMD EPYC).", "rough r²SCAN relaxations of a search, in our DFT code (180 atoms): 52 s on 8 vCPUs (AMD EPYC).", "r²SCAN relaxation and single point, in our DFT code (180 atoms): 17 s on one H200.", "single points in HSE06, DD-PBE0, HISS, with the search for lower states, in our DFT code (180 atoms): 46 s on one H200.", "single points in r²SCAN, HSE06, DD-PBE0, HISS, with the search for lower states, in our DFT code (180 atoms): 144 s on one H200.", "single points in HSE06, with the search for lower states, in our DFT code (180 atoms): 45 s on one H200."]}